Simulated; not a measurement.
{"formula": "OsAs2", "space_group": "Pnnm", "property": "relaxed structure and ground state", "method": {"name": "PBE", "program": "VASP 6.6.1", "in_general": "The crystal is relaxed with density functional theory in VASP, a plane-wave PAW code, using PBE, a GGA functional, with spin. DFT starts from a learned potential's guess (PET-MAD or PET-OMat) where that lies near the starting structure, and from the starting structure too where the guess goes far. A few collinear magnetic orders are tried wherever a moment survives, and the relaxation keeps the starting symmetry unless such an order lowers it. All this is at 0 K, for perfectly ordered crystals, without zero-point energy, spin–orbit coupling, a Hubbard U or long-range dispersion forces. VASP gives the energies, forces and stresses, and our own optimiser moves the atoms and the cell, with the stress corrected for the finite cutoff."}, "structure": {"cell": {"a": 5.473, "b": 6.254, "c": 3.054}, "sites": [["Os", "2a", 0, 0, 0], ["As", "4g", 0.1709, 0.3653, 0]], "relaxed_in": "PBE", "starting_structure": "a measured one from the Crystallography Open Database", "before_relaxation": {"space_group": "Pnnm", "cell": {"a": 5.412, "b": 6.19, "c": 3.013}, "sites": [["Os", "2a", 0, 0, 0], ["As", "4g", 0.1701, 0.3671, 0]]}}, "values": {"volume_Å3_per_atom": 17.42, "density_g_per_cm3": 10.81, "formation_energy_eV_per_atom": -0.204, "band_gap_eV": 0.57, "least_direct_gap_eV": 0.89, "magnetic_order": "none"}, "measured": ["Measured at an unlisted temperature: a = 5.412 Å, b = 6.190 Å and c = 3.013 Å (Acta Chemica Scandinavica A 31, 253, 1977; COD 9009917). The relaxed volume is 3.6% larger. In the measured cell, the relaxed fractional coordinates put every atom within 0.02 Å of its measured place."], "notes_on_the_results": {"notes": ["Relaxed OsAs₂: space group Pnnm, 6 atoms in the primitive cell, 17.42 Å³ per atom, 10.81 g/cm³", "Neighbours: Os has 6 As (2 at 2.47 and 4 at 2.51 Å) and 2 Os at 3.05 Å [OsAs₆ octahedron, angles 75 to 105°]. As has 3 Os (1 at 2.47 and 2 at 2.51 Å) and 1 As at 2.52 Å.", "Formation energy: −0.204 eV per atom, from hcp Os (space group P6_3/mmc) and grey As (space group R-3m).", "Magnetism: no moments survive from a start with parallel spins.", "Band gap (PBE): 0.57 eV, indirect, from a point near k = (0, 0.37, 0.19) to a point near k = (0.5, 0.5, 0.28). The least direct gap is 0.89 eV, at a point near k = (0.01, 0.26, 0.23). Here k is in the reciprocal axes of the conventional cell."]}, "run_times": {"this_calculation": ["The learned potential PET-MAD, first guess at the structure, which DFT may not use (6 atoms): 12 s on 4 vCPUs (AMD EPYC).", "VASP, PBE single point, 3 runs (6 atoms): from 20 s (200 k-points) to 32 s (54 k-points, spin-polarised, light settings) on 16 vCPUs, summing to 83 s.", "The learned potential PET-OMat, finite-difference Hessian to precondition DFT's relaxation (6 atoms): 9 s on 4 vCPUs (AMD EPYC).", "VASP, PBE relaxation (6 atoms, 108 k-points, 3 steps): 50 s on 16 vCPUs (AMD EPYC).", "VASP, PBE single point with band energies (6 atoms, 200 k-points, bands at 339 k-points): 60 s on 16 vCPUs (Intel Xeon).", "Together these used 53 vCPU-minutes."]}}